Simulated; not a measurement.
{"formula": "Ca2IrCuAl", "space_group": "Imm2", "property": "electric field gradients and quadrupole couplings", "method": {"name": "r²SCAN", "program": "dft", "known_error": "These runs use's own PAW data, which differ from the ground state's."}, "notes": ["The gradients are for atoms at rest. Vzz is the tensor's principal value of largest size. A coupling is the size of eQVzz/h, for the isotope's tabulated quadrupole moment Q (Stone, IAEA, INDC(NDS)-0833, 2021).", "Spin–orbit coupling is left out, which can move the gradients at and beside Ir. In our tests it moved some heavy elements' by next to nothing, and Bi's in Bi₂Se₃ by over half."], "caution": "Some of these results are doubtful; see the notes after them.", "structure": {"cell": {"a": 4.172, "b": 9.072, "c": 5.462}, "sites": [["Ca", "4d", 0, 0.3041, 0], ["Ir", "2a", 0, 0, 0.2515], ["Cu", "2a", 0, 0, 0.7408], ["Al", "2b", 0, 0.5, 0.5156]], "relaxed_in": "r²SCAN", "starting_structure": "a calculated one from the Open Quantum Materials Database"}, "values": {"sites": {"Ca": {"Vzz_1e21_V_per_m2": -3.54, "asymmetry": 0.67, "isotope": "43Ca", "quadrupole_coupling_size_MHz": 3.49, "highest_NQR_line_MHz": 0.712}, "Ir": {"Vzz_1e21_V_per_m2": -22.2, "asymmetry": 0.66, "Vzz_axis": "along c (towards a neighbouring Cu)", "isotope": "191Ir", "quadrupole_coupling_size_MHz": 438, "highest_NQR_line_MHz": 234}, "Cu": {"Vzz_1e21_V_per_m2": -8.37, "asymmetry": 0.46, "isotope": "63Cu", "quadrupole_coupling_size_MHz": 44.5, "highest_NQR_line_MHz": 23.1}, "Al": {"Vzz_1e21_V_per_m2": 3.96, "asymmetry": 0.57, "isotope": "27Al", "quadrupole_coupling_size_MHz": 14.1, "highest_NQR_line_MHz": 3.99}}}, "ground_state": {"method": "r²SCAN", "program": "dft", "energy_above_hull_meV_per_atom": 10, "magnetic_order": "none"}, "notes_on_the_results": {"notes": ["By Löwdin's projections in the DFT code, Ir's d orbitals hold 8.32 electrons, and dxy + dx²−y² − (dxz + dyz)/2 − dz² is +0.09, with z along the axis of Vzz. These counts move charge from anions to cations, so they compare only between sites with like neighbours, and to about 0.03 electron. A positive imbalance makes Vzz more positive, but uneven p orbitals, which aren't counted, often outweigh it.", "The gradient at Ir is less sure than the known error says.", "At Ca, Cu and Al, a coarser mesh of k-points may change the gradient by up to a quarter, or by 0.04 × 10²¹ V/m² where it is small."]}, "run_times": {"this_property": ["r²SCAN single point with electric field gradients (5 atoms, 3,645 k-points): 2.4 min on 4 vCPUs (Intel Xeon).", "r²SCAN single point with electric field gradients on a coarser k-mesh as a check (5 atoms, 1,920 k-points): 58 s on 4 vCPUs (Intel Xeon).", "r²SCAN single point (5 atoms, 864 k-points): 25 s on 4 vCPUs (AMD EPYC).", "Together these used 15 vCPU-minutes."]}}